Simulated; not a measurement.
{"formula": "Ca5Au5Zn2", "space_group": "C2/m", "property": "relaxed structure and formation energy", "method": {"name": "r²SCAN", "program": "our DFT code", "known_error": "On alloys and other crystals with few anions or none in our tests, it missed measured formation enthalpies by 0.05 eV per atom and volumes by 1.5% on average. Its competing phases and elements may have used any of our builds. Put on one zero, their energies agreed within 0.13 meV per atom in nine of ten, but about one magnetic run in fifty ended in another state."}, "notes": ["A learned potential took the relaxation's first steps, and DFT finished it. No distortion of lower symmetry was looked for, except any that an order of spins or orbitals brings, so the crystal may be unstable against one.", "The values with spin–orbit coupling rest on a further run, with no atom moved. All the others leave it out. In our tests on six compounds, our DFT code and VASP differed by 0.01 eV per atom on average in the coupling's effect on the formation energy.", "The hull is built from a list of measured and predicted phases of these elements, in the same method. Most of those were relaxed by a learned potential and then loosely by DFT, which in a few left the potential's cell as it was.", "In our tests the cohesive energies of 22 transition metals missed by 0.4 eV per atom on average, and a compound carries its elements' errors in proportion.", "The states at the Fermi level are averaged over about 0.1 eV.", "A label such as Ca1 counts that element's sites, in the structure's order.", "The formation energy is relative to fcc Ca, fcc Au and hcp Zn.", "Our list of phases has no other structure of this formula, so none was compared."], "structure": {"cell": {"a": 15.507, "b": 4.255, "c": 11.273, "beta": 130.23}, "sites": [["Ca", "2a", 0, 0, 0], ["Ca", "4i", 0.0992, 0, 0.4146], ["Ca", "4i", 0.2003, 0, 0.8262], ["Au", "2d", 0, 0.5, 0.5], ["Au", "4i", 0.2619, 0, 0.334], ["Au", "4i", 0.4382, 0, 0.1517], ["Zn", "4i", 0.355, 0, 0.7379]], "relaxed_in": "r²SCAN", "before_relaxation": {"source": "a calculated one from the Alexandria database", "space_group": "C2/m", "cell": {"a": 15.802, "b": 4.231, "c": 11.451, "beta": 130.26}, "sites": [["Ca", "2a", 0, 0, 0], ["Ca", "4i", 0.0994, 0, 0.4131], ["Ca", "4i", 0.1986, 0, 0.8255], ["Au", "2d", 0, 0.5, 0.5], ["Au", "4i", 0.2644, 0, 0.335], ["Au", "4i", 0.4362, 0, 0.1465], ["Zn", "4i", 0.3565, 0, 0.7423]]}}, "values": {"formation_energy_eV_per_atom": -0.686, "energy_above_hull_meV_per_atom": 70, "cohesive_energy_eV_per_atom": 3.23, "band_gap_eV": 0.0, "states_at_fermi_level_per_eV_per_atom": 0.5, "unenhanced_sommerfeld_coefficient_mJ_per_K2_per_mol_of_atoms": 1.18, "density_g_per_cm3": 7.7, "volume_Å3_per_atom": 23.66, "magnetic_order": "none", "formation_energy_with_spin_orbit_eV_per_atom": -0.697, "band_gap_with_spin_orbit_eV": 0.0, "states_at_fermi_level_with_spin_orbit_per_eV_per_atom": 0.47, "dimensions_of_bonding": 3, "is_polar": false, "nearest_neighbours_Å": {"Au–Zn": 2.56, "Au–Au": 2.87, "Ca–Au": 3.05, "Ca–Zn": 3.09}, "neighbours": {"Ca1": "4 Zn at 3.12 Å and 6 Au (4 at 3.24 and 2 at 3.30 Å)", "Ca2": "7 Au at 3.05 to 3.19 Å, 3 Zn (2 at 3.09 and 1 at 3.22 Å) and 1 Ca at 3.56 Å", "Ca3": "7 Au (5 at 3.08 to 3.14 and 2 at 3.60 Å), 1 Zn at 3.14 Å and 4 Ca (1 at 3.56, 2 at 3.80 and 1 at 3.82 Å)", "Au1": "4 Au (2 at 2.87 and 2 at 3.39 Å) and 8 Ca (4 at 3.12 and 4 at 3.60 Å) [distorted cuboctahedron]", "Au2": "2 Zn at 2.56 Å (112° apart), 1 Au at 2.87 Å and 6 Ca at 3.05 to 3.30 Å", "Au3": "1 Zn at 2.58 Å, 7 Ca at 3.10 to 3.24 Å and 1 Au at 3.39 Å", "Zn": "3 Au (2 at 2.56 and 1 at 2.58 Å) and 6 Ca at 3.09 to 3.22 Å"}, "lowest_mixture_of_other_formulas": [{"formula": "CaAuZn", "space_group": "Pnma", "share_of_atoms": 0.5, "formation_energy_eV_per_atom": -0.66, "structure_is_by_analogy": true}, {"formula": "CaAu", "space_group": "P2_1/m", "share_of_atoms": 0.5, "formation_energy_eV_per_atom": -0.853, "structure_is_by_analogy": true}], "energy_above_that_mixture_meV_per_atom": 70}, "notes_on_the_results": {"notes": ["No lower state came from starting with parallel or opposed spins."]}, "run_times": {"relaxation_and_ground_state": ["The learned potential PET-MAD, first guess at the structure, which DFT may not use (12 atoms): 16 s on 4 vCPUs (AMD EPYC).", "Our DFT code, r²SCAN single point, 2 runs (12 atoms): 12 s (120 k-points, light settings) and 29 s (40 k-points, spin-polarised) on 4 vCPUs (AMD EPYC).", "Our DFT code, r²SCAN single point, 9 runs (12 atoms): from 7 s (120 k-points, spin-polarised, light settings) to 16 s (375 k-points) on 16 vCPUs, summing to 97 s.", "Our DFT code, r²SCAN relaxation, 2 runs (12 atoms, 5 steps): 13 s (160 k-points) and 25 s (375 k-points) on 16 vCPUs (AMD EPYC).", "Our DFT code, r²SCAN single point with band energies (12 atoms, 180 k-points, bands at 225 k-points): 23 s on 16 vCPUs (AMD EPYC).", "Our DFT code, r²SCAN single point with density of states (12 atoms, 81 k-points, 648-point k-mesh for the density of states): 10 s on 16 vCPUs (AMD EPYC).", "Our DFT code, r²SCAN+SOC single point with density of states (12 atoms, 81 k-points, 648-point k-mesh for the density of states): 57 s on 16 vCPUs (AMD EPYC).", "Together these used 64 vCPU-minutes."]}}